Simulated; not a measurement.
{"formula": "LaRh2Ga", "space_group": "Pmmn", "property": "Bader charges", "method": {"name": "r²SCAN, with Bader's analysis of the density", "program": "our DFT code", "known_error": "In our tests on over 100 crystals, our DFT code's and VASP's mean charges of an element differed by 0.01 e in the median, and by about 0.3 e at most, in perchlorates, where our DFT code's match a calculation with all the electrons."}, "notes": ["A Bader charge is not an oxidation state: in a salt it's usually smaller, and in an alloy it also counts how the atoms share the space.", "Our own script averages the atoms' charges, and gives any maximum of the density on a bond between two like atoms of a non-metal or metalloid to those atoms.", "Electrons between the atoms, as in an electride, count as an atom's unless the density has a maximum there."], "values": {"mean_charges_e": {"La": 1.45, "Rh": -0.85, "Ga": 0.24}, "mean_basin_volumes_Å3": {"La": 21.6, "Rh": 20.5, "Ga": 15.0}}, "structure": {"origin_choice": 2, "cell": {"a": 4.216, "b": 6.152, "c": 5.99}, "sites": [["La", "2a", 0.25, 0.25, 0.1407], ["Rh", "4e", 0.25, 0.0245, 0.6584], ["Ga", "2b", 0.25, 0.75, 0.3409]], "relaxed_in": "r²SCAN", "starting_structure": "a calculated one from the Alexandria database"}, "ground_state": {"method": "r²SCAN", "program": "our DFT code", "energy_above_hull_meV_per_atom": 77, "magnetic_order": "none"}, "run_times": {"this_property": ["Our DFT code, r²SCAN single point with Bader charges (8 atoms, 560 k-points): 41 s on 4 vCPUs (AMD EPYC)."]}}